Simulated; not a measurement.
{"formula": "AgMg2WO6", "space_group": "P1", "property": "piezoelectric response", "method": {"name": "r²SCAN, from the Berry phases and stresses of strained cells, the Born charges and the vibrations at Γ, at 0 K, with those charges from Berry phases, and with the electronic permittivity in HSE06, in its magnetic order", "program": "dft", "known_error": "In our tests of r²SCAN on three crystals like wurtzite, d₃₃ was 2 to 20% from the measured one, and a soft crystal's coefficients, or those whose electrons' and atoms' parts largely cancel, can be much further off; none of those tests was on a magnet."}, "notes": ["Perturbation theory here doesn't take r²SCAN with spin, so the electronic permittivity, on which k² and g rest in part, is HSE06's. In our tests HSE06's electronic permittivity was 5% below the measured one in MnO, and 7 to 25% below PBEsol+U's in four oxides.", "The coefficients are the independent ones of one domain, in Voigt's notation, with x along a and y in the plane of a and b. e is for a held strain, and d for a free crystal. Both change sign in the inverted crystal.", "The values leave out spin–orbit coupling.", "The remaining notes are on the crystal's structure and ground state.", "r²SCAN can choose the wrong magnetic order, or give one to a crystal that really has none."], "caution": "The crystal's structure or ground state is in some doubt; see the notes after the results.", "structure": {"cell": {"a": 5.146, "b": 5.293, "c": 5.548, "alpha": 62.98, "beta": 89.65, "gamma": 61.29}, "sites": [["Ag", "1a", 0, 0, 0], ["Mg", "1a", 0.28, 0.4323, 0.8562], ["Mg", "1a", 0.782, 0.4368, 0.3603], ["W", "1a", 0.4881, 0.0266, 0.4669], ["O", "1a", 0.0888, 0.2411, 0.1747], ["O", "1a", 0.2143, 0.2119, 0.6518], ["O", "1a", 0.4325, 0.4494, 0.1929], ["O", "1a", 0.5269, 0.6122, 0.6206], ["O", "1a", 0.664, 0.9146, 0.1799], ["O", "1a", 0.8561, 0.905, 0.6653]], "relaxed_in": "r²SCAN", "starting_structure": "a calculated one from the Materials Project"}, "values": {"largest_longitudinal_e_C_per_m2": 1.94, "largest_longitudinal_d_pC_per_N": 17.4, "largest_shear_d_pC_per_N": 40.7, "size_of_hydrostatic_d_pC_per_N": 4.5, "largest_longitudinal_g_mV_m_per_N": 88.8, "largest_thickness_coupling_k2_percent": 8.1, "largest_shear_thickness_coupling_k2_percent": 19.6, "largest_clamped_film_e31f_C_per_m2": 1.86, "largest_harvesting_figure_GPa": 14.5, "e_C_per_m2": {"e11": 0.2, "e12": 0.36, "e13": 0.23, "e14": -0.73, "e15": -0.11, "e16": 0.09, "e21": 0.06, "e22": 0.55, "e23": 0.4, "e24": 0.47, "e25": 0.24, "e26": 0.21, "e31": 0.41, "e32": 0.15, "e33": 0.89, "e34": 1.15, "e35": -0.18, "e36": -0.12}, "d_pC_per_N": {"d11": -2.6, "d12": 5.4, "d13": 1.1, "d14": -22.4, "d15": -2.1, "d16": 5.6, "d21": -0.6, "d22": 1.3, "d23": 1.3, "d24": 9.6, "d25": 4.1, "d26": 2.3, "d31": 4.2, "d32": -6.7, "d33": 3.3, "d34": 33.0, "d35": -2.4, "d36": -8.3}}, "ground_state": {"method": "r²SCAN", "program": "dft", "energy_above_hull_meV_per_atom": 96, "magnetic_order": "ferromagnetic"}, "notes_on_the_results": {"notes": ["Elastic constants, with the atoms free and no field: C₁₁ = 243, C₁₂ = 110, C₁₃ = 83.6, C₂₂ = 208, C₂₃ = 79.4, C₃₃ = 211, C₄₄ = 41.4, C₅₅ = 56.1 and C₆₆ = 63.2 GPa, among others.", "The longitudinal e is largest in size along (x, y, z) = (−0.08, 0.58, 0.81), at +1.94 C/m². Of that, +0.52 comes from the electrons with the atoms held, and +1.42 from the atoms' shifts.", "A plate's most nearly longitudinal thickness vibration has a coupling k² of up to 8.1%, with the plate's normal along (x, y, z) = (−0.10, 0.60, 0.79). Along it, the static permittivity with the cell held is 22.4, and the stiffness against stretching is 216 GPa. A shear thickness vibration's k² is up to 19.6%, with the normal along (x, y, z) = (−0.35, −0.19, 0.92). Its motion is along (x, y, z) = (−0.26, 0.96, −0.04), with an e of 1.20 C/m² in size and a stiffness at zero field of 32.3 GPa. The static permittivity along that normal is 20.8.", "In a film that its substrate holds in the plane, the transverse coefficient e₃₁,f, which is the charge on its faces for a stretch in the plane, is up to 1.86 C/m² in size, with the film's normal along (x, y, z) = (−0.50, 0.30, 0.81). With that normal, e₃₁,f is −1.86 C/m² for a stretch along (x, y, z) = (−0.18, 0.88, −0.43), against +0.02 for one across that. Of the −1.86, −0.14 comes from the electrons with the atoms held, and −1.72 from the atoms' shifts. The harvesting figure e₃₁,f²/ε is up to 14.5 GPa, with the normal along (x, y, z) = (−0.46, 0.33, 0.82), where e₃₁,f is 1.85 C/m² in size and the film's relative permittivity is 26.8.", "In size, the largest longitudinal d is 17.4 pC/N, along (x, y, z) = (−0.25, 0.55, 0.80). The largest voltage coefficient g of a plate with electrodes on its faces, which is d over the free crystal's permittivity, both along its normal, is 88.8 mV m/N, along (x, y, z) = (−0.28, −0.73, 0.63). The largest shear coefficient of any cut is 40.7 pC/N in size, with the field along (x, y, z) = (−0.42, −0.09, 0.90), and the shear in a plane that contains the field. The hydrostatic coefficient, which is the polarisation that an equal pressure on all sides gives, is 4.5 pC/N in size.", "A comparison in PBEsol, with a U of 5 eV on Ag and 6.2 eV on W, on the crystal relaxed again, gave no result. In PBEsol+U the least direct gap is only 0.21 eV, under our limit of 0.3 eV, below which the response to a field may not be converged. That relaxation, and any run in PBEsol with phonons or Berry phases, count in this record's times, but not in its values.", "The remaining notes are on the crystal's structure and ground state.", "Learned potentials relaxed some other structures of this formula and put them higher, and DFT didn't calculate them, so one may still be lower.", "Without a U, the gap in r²SCAN of a compound with moments on an open d shell can be several times too narrow."]}, "run_times": {"this_property": ["r²SCAN finite-difference Γ-point phonons with their ground state (10 atoms, 7×7×7 k-mesh, spin-polarised): 13 min on 16 vCPUs (Intel Xeon).", "r²SCAN single point with Berry-phase polarisation, 74 runs (10 atoms, spin-polarised): from 9 s (7×7×7 k-mesh) to 75 s (648 k-points) on 16 vCPUs, summing to 34 min.", "HSE06 single point (10 atoms, 80 k-points, spin-polarised): 59 s on 16 vCPUs (Intel Xeon).", "HSE06 DFPT permittivity and Born charges with their ground state (10 atoms, 80 k-points, further k-points of its own for the field's response, spin-polarised): 4.8 min on 32 vCPUs (Intel Xeon).", "PBEsol+U single point, 4 runs (10 atoms, spin-polarised): from 12 s (48 k-points, light settings) to 27 s (100 k-points) on 4 vCPUs (Intel Xeon), summing to 67 s.", "PBEsol+U single point, 2 runs (10 atoms, spin-polarised): 25 s (384 k-points) and 38 s (7×7×7 k-mesh) on 16 vCPUs (Intel Xeon).", "PBEsol+U search for the lowest filling of the orbitals, 2 runs (10 atoms, 3×3×3 k-mesh, spin-polarised, light settings): 9 to 13 s each on 4 vCPUs (Intel Xeon).", "PBEsol+U relaxation (10 atoms, 180 k-points, spin-polarised, 8 steps): 54 s on 16 vCPUs (Intel Xeon).", "PBEsol+U single point with band energies, 2 runs (10 atoms, 7×7×7 k-mesh, spin-polarised): 20 s (bands at 22 k-points) and 50 s (bands at 586 k-points) on 16 vCPUs (Intel Xeon).", "Together these used 16 vCPU-hours."]}}